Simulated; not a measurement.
{"formula": "AgCu2SnF8", "space_group": "C2/m", "property": "magnetocrystalline anisotropy and orbital moments", "method": {"name": "r²SCAN with spin–orbit coupling, by second variation with a local stand-in for r²SCAN's exchange–correlation kernel in the spins' response", "program": "dft", "known_error": "On 20 ferromagnetic metals in our tests, given their measured structures and orders, it had the measured easy direction for 15 and the anisotropy constant within a factor of two for 10, but another order can reverse its sign."}, "notes": ["These values belong to the calculated collinear order, which may well not be the real one, and another order would have others.", "The finest k-mesh has 2,048 points, with 100 empty bands and a smearing of 0.1 eV.", "An element's sites are numbered as they come in the structure.", "The remaining notes are on the crystal's structure and ground state.", "r²SCAN+U can choose the wrong magnetic order, or give one to a crystal that really has none."], "caution": "The crystal's structure or ground state is in some doubt; see the notes after the results.", "values": {"anisotropy_constant_MJ_per_m3": null}, "structure": {"cell": {"a": 7.09, "b": 6.799, "c": 7.127, "beta": 100.35}, "sites": [["Ag", "2a", 0, 0, 0], ["Cu", "4i", 0.4762, 0, 0.7761], ["Sn", "2c", 0, 0, 0.5], ["F", "4i", 0.2846, 0, 0.5319], ["F", "4i", 0.3199, 0, 0.0042], ["F", "8j", 0.0189, 0.2023, 0.7016]], "relaxed_in": "r²SCAN+U (U = 3 eV on Cu)", "starting_structure": "a calculated one from the Alexandria database"}, "ground_state": {"method": "r²SCAN+U", "program": "dft", "energy_above_hull_meV_per_atom": 106, "magnetic_order": "ferromagnetic"}, "notes_on_the_results": {"notes": ["None of the figures below is given as a value, since it is an oxide or a halide that comes out as a metal, which is often false and then spoils the anisotropy.", "Spin–orbit coupling is added to the collinear state by second variation. In r²SCAN the spin moments within atomic spheres are Cu 0.43, F2 0.04 μB. This calculation leaves out the U, so its moments and gap differ from the ground state's. The net spin moment gives μ₀M = 0.07 T.", "The easiest direction comes out as [0.96 0 1]. Spins along b cost 0.51 meV per magnetic atom more, and along [1 0 −0.93], the hardest, 0.69. The barrier between the first two is K = 0.97 MJ/m³, to within about 0.01 from the k-points and their smearing.", "Orbital moments within atomic spheres, in second variation, with the spins along [0.96 0 1] and then along b, and positive where parallel to the atom's spin: Ag 0.002 and 0.006; Cu 0.006 and 0.069; F2 0.000 and −0.003 μB.", "The remaining notes are on the crystal's structure and ground state.", "The ground state's Fermi level lies about 0.3 eV above a gap of about 0.9 eV, with 1 electron between them for every 12 atoms, and about 0.2 eV below a gap of about 0.4 eV, with 1 hole between them for every 12 atoms.", "The crystal comes out as a metal with its U, which suits insulators: a U favours moments, and an order of charges or orbitals that would open a gap can be missed."]}, "run_times": {"this_property": ["r²SCAN single point with force-theorem magnetic anisotropy, 2 runs (12 atoms, 256 k-points, spin-polarised): 42 s and 7.2 min (2,048-point k-mesh for the non-self-consistent bands) on 16 vCPUs (AMD EPYC).", "pymatgen, Ewald sums of magnetic dipoles: 2 s on 4 vCPUs (AMD EPYC).", "Together these used 2.1 vCPU-hours."]}}